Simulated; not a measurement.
{"formula": "Ba2Zn4Ga3Sn", "space_group": "P-4m2", "property": "plasma frequency and Fermi velocity", "method": {"name": "r²SCAN", "program": "The DFT code and BoltzTraP2 26.3.1", "known_error": "In our tests on 28 metals, its plasma frequencies missed the measured ones by 13% in the median and were mostly too high, most of all in the magnets Fe and FeSn, at 1.7 and 2.6 times the measured."}, "notes": ["BoltzTraP2 interpolated the bands from 1507 irreducible k-points. The sums over the Fermi surface are at 300 K, without spin–orbit coupling. The plasma frequency is Drude's, unscreened. All electrons are taken to have one mean free path λ, which isn't calculated. Correlations that make electrons heavier are left out."], "values": {"plasma_frequency_eV": 4.93, "rms_fermi_velocity_1e5_m_per_s": 7.23, "resistivity_times_mean_free_path_1e-16_ohm_m2": 15.2, "lowest_plasma_frequency_eV": 3.68, "highest_plasma_frequency_eV": 5.46, "resistivity_times_mean_free_path_along_best_axis_1e-16_ohm_m2": 12.3, "resistivity_times_mean_free_path_along_worst_axis_1e-16_ohm_m2": 28.4}, "structure": {"cell": {"a": 4.535, "c": 11.074}, "sites": [["Ba", "2g", 0, 0.5, 0.2422], ["Zn", "1a", 0, 0, 0], ["Zn", "1b", 0.5, 0.5, 0], ["Zn", "2g", 0, 0.5, 0.6415], ["Ga", "1c", 0.5, 0.5, 0.5], ["Ga", "2g", 0, 0.5, 0.8786], ["Sn", "1d", 0, 0, 0.5]], "relaxed_in": "r²SCAN", "starting_structure": "a calculated one from the Alexandria database"}, "ground_state": {"method": "r²SCAN", "program": "dft", "energy_above_hull_meV_per_atom": 63, "magnetic_order": "none"}, "notes_on_the_results": {"notes": ["The plasma frequency is 5.46 eV in the ab plane and 3.68 along c, with a root mean square of 4.93. On their own k-mesh, these sums have 0.41 states per eV and atom at the Fermi level.", "The resistivity times λ is 12.3 × 10⁻¹⁶ Ω m² in the ab plane and 28.4 along c, with a harmonic mean of 15.2."]}, "run_times": {"this_property": ["r²SCAN single point with band energies (10 atoms, 196 k-points, bands at 42 k-points): 22 s on 4 vCPUs (AMD EPYC).", "r²SCAN single point with band energies, 8 runs (10 atoms, 196 k-points): from 13 s (bands at 105 k-points) to 68 s (bands at 1,507 k-points) on 16 vCPUs (AMD EPYC), summing to 4.0 min.", "BoltzTraP2, band interpolation and Boltzmann transport, 5 runs (10 atoms, 5 bands): from 4 s (42 irreducible k-points) to 17 s (1,507 irreducible k-points) on 4 vCPUs (AMD EPYC), summing to 40 s.", "Together these used 69 vCPU-minutes."]}}